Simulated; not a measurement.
{"formula": "U2SiO8·2H2O", "space_group": "Fddd", "property": "refractive index and optical absorption", "method": {"name": "r²SCAN by independent particles, moved to HSE06's gap, without excitons, local fields, phonons or spin–orbit coupling", "program": "dft", "known_error": "In our tests on 54 crystals with direct gaps over 1.2 eV, it missed the refractive index measured below the gap by 3% on average, while Abbe numbers were about a quarter too high, and absorption near the edge was often only half the measured."}, "notes": ["The onsets share the error of HSE06's gap.", "The remaining notes are on the crystal's structure and ground state.", "Where empty 5f levels set the gap, that in r²SCAN can be far narrower than a hybrid functional's, and we haven't tested it against measurement.", "With spin–orbit coupling a gap in r²SCAN is usually too narrow, so it needn't be nearer the real one than the gap without."], "caution": "Some of these results are doubtful; see the notes after them.", "values": {"refractive_index_at_long_wavelengths": 1.76, "electronic_permittivity": 3.1, "refractive_index_at_589_nm": 1.8, "refractive_index_at_589_nm_by_polarisation": {"along a": 1.87, "along b": 1.8, "along c": 1.71}, "birefringence_at_long_wavelengths": 0.155, "birefringence_at_589_nm": 0.155, "abbe_number": 28, "onset_of_direct_absorption_at_1_per_μm_eV": 4.12, "onset_above_band_gap_eV": 0.05, "onset_of_direct_absorption_at_10_per_μm_eV": 4.23, "direct_absorption_at_589_nm_per_μm": 0, "efficiency_of_an_ideal_solar_cell_0.5_μm_thick_by_direct_absorption_percent": 0.0}, "structure": {"origin_choice": 2, "cell": {"a": 8.092, "b": 11.398, "c": 18.774}, "sites": [["U", "16g", 0.125, 0.125, 0.2938], ["H", "32h", 0.0365, 0.0935, 0.4505], ["Si", "8a", 0.125, 0.125, 0.125], ["O", "16g", 0.125, 0.125, 0.4212], ["O", "32h", 0.023, 0.0443, 0.0682], ["O", "32h", 0.0629, 0.2915, 0.5447]], "relaxed_in": "r²SCAN", "starting_structure": "a measured one from the Crystallography Open Database"}, "ground_state": {"method": "r²SCAN", "program": "dft", "energy_above_hull_meV_per_atom": 4, "magnetic_order": "none"}, "notes_on_the_results": {"notes": ["Every transition is moved up by 1.66 eV, which makes the least direct gap 4.07 eV, as in HSE06. That is also its band gap.", "The transition across r²SCAN's least direct gap, at Γ, is weak: its Kane energy 2|p|²/m is 0.10 eV, as a mean over polarisations (0.30 along a, 0.00 along b and 0.00 along c). No transition at that point up to 3.0 eV higher has a mean Kane energy of 1 eV.", "Some polarisation reaches 1 per μm at 4.08 eV, and at 4.27 eV all of them do, a spread of 0.19 eV. By axis, it is first reached at 4.08 eV along a, 4.14 eV along b and 4.27 eV along c.", "Up to 11 eV, the mean ε₂, smoothed, has 5 peaks, of which the lowest in energy and the most prominent are 1.8 at 4.6 eV, 1.2 at 5.6 eV, 1.2 at 7.4 eV and 3.0 at 8.9 eV.", "With an empty 5f shell, the real absorption can begin far under HSE06's gap. UO₃'s begins about 1 eV under it (Wei et al., Chem. Sci. 16, 6744, 2025), and uranyl salts absorb from 2.5 eV (Skrodzki et al., Sci. Rep. 8, 11629, 2018), though our HSE06 gives UO₂F₂ a gap of 5.0 eV. If p, d or f levels of uranium form a band edge, spin–orbit coupling mixes them, which can brighten a weak or forbidden transition, though not one that parity forbids, and can shrink the spread between polarisations. r²SCAN misplaces the f levels of uranium, so the transitions from or to them are unreliable.", "Spin–orbit coupling, which is left out, narrows the least direct gap by 0.29 eV, and may move the onsets by as much.", "A uranyl group also absorbs light from about 2.5 eV (Skrodzki et al., 2018, Sci. Rep. 8, 11629), by an excitation within the group, which a band gap leaves out."]}, "run_times": {"this_property": ["HSE06 single point with band energies (34 atoms, 32 k-points, bands at 1 k-point): 3.6 min on 16 vCPUs (AMD EPYC).", "r²SCAN single point with independent-particle optics, 2 runs (34 atoms, 48 k-points): 61 s (1 k-point for the optics, 95 empty bands) and 14 min (144 empty bands) on 4 vCPUs (AMD EPYC).", "Together these used 1.9 vCPU-hours."]}}